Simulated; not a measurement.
{"material": "amorphous Y₃₃Ti₂₈Si₂₀Ta₁₉ oxide", "family": "amorphous high-κ oxides", "design": {"base": "Y", "second": "Ti", "second_percent": 28, "third": "Si", "third_percent": 20, "fourth": "Ta", "fourth_percent": 19, "nitrogen": 0}, "nominal_atomic_percent": {"O": 65.87, "Si": 6.83, "Ta": 6.48, "Ti": 9.56, "Y": 11.26}, "method": "One cell of this glass, which learned potentials quenched from the melt and DFT then relaxed. One cell's values scatter about the glass's. Springs kept the hot anions from pairing. So fast a quench leaves more disorder than a real glass has, and the composition may really crystallise or unmix. VASP then calculated the cells in r²SCAN+rVV10 at one k-point, without spin. A cell counts as relaxed if no force is over 0.15 eV/Å. A learned potential proposes how the ions follow a strain or a field, and directions in which it slides are pinned. That can leave one cell's modulus a fifth too high. The moduli are Voigt's averages, an upper bound. Neighbours are counted within 1.32 times the cation's usual distance to its three nearest anions, and their means are over the cations. The mean bond length averages each kind of bond's median. The formation energy is from the elements' crystals and molecules, whose runs had their own cutoff and k-meshes, with no correction. The electrons' responses are plain r²SCAN's. The spectrum is of independent electrons on a finer mesh, with the empty bands raised by HSE06's shift. Tauc's line is fitted where α is 30,000 to 200,000 per cm, and no gap is given where it ends well below the cells' lowest transitions. The index is at 633 nm, from ε∞ in a finite field, with that spectrum's dispersion.", "check_against_measurements": {"summary": "Against measurements on dense films and bulk glasses of oxides and oxynitrides, this method's mean error, and its root-mean-square error in a change, were: density 1% low and 5% (45 cases); Young's modulus 18% low and 21% (29 cases); index 1% high and 3% (34 cases); dielectric constant κ 3% low and 37% (76 cases); Tauc gap 13% low and 23% (31 cases, and 1 with no value). Over amorphous materials of all sorts, they were 1% high and 2% for 50 bond lengths, and 1% high and 13% for 53 coordination numbers. No formation energy or thermal conductivity was compared.", "properties": {"density": {"bar": "met", "least_change_taken_as_resolved": "12%"}, "Young's modulus": {"bar": "missed, with an error in a change of 21% (23% among films), against a bar of 11% and 64% for predicting no change", "least_change_taken_as_resolved": "26%"}, "refractive index": {"bar": "missed, with an error in a change of 4.1% among films, against a bar of 3.5% and 19% for predicting no change", "least_change_taken_as_resolved": "7%"}, "dielectric constant κ": {"bar": "missed, with an error in a change of 37% (45% among films), against a bar of 15% and 90% for predicting no change", "least_change_taken_as_resolved": "57%"}, "Tauc gap": {"bar": "missed, with an error in a change of 23%, against a bar of 9% and 39% for predicting no change", "least_change_taken_as_resolved": "26%"}, "mean bond length": {"bar": "missed, with an error in a change of 2.7% among films, against a bar of 2% and 22% for predicting no change", "least_change_taken_as_resolved": "4%"}, "mean coordination number": {"bar": "missed, with an error in a change of 13% (15% among films), against a bar of 10% and 69% for predicting no change", "least_change_taken_as_resolved": "17%"}}}, "atoms_in_the_cell": {"O": 66, "Si": 7, "Ta": 7, "Ti": 9, "Y": 11}, "density_g_per_cm3": 5.0, "youngs_modulus_gpa": 75.096, "mean_coordination": 5.676, "mean_bond_length_angstrom": 2.05, "formation_energy_ev_per_atom": -3.359, "static_dielectric_constant": 17.356, "refractive_index": 1.986, "tauc_gap_ev": 4.63, "bulk_modulus_gpa": 49.0, "shear_modulus_gpa": 30.17, "electronic_dielectric_constant": 3.805, "hse06_gap_between_levels_at_gamma_ev": 4.385, "failures": [], "structure_from_the_learned_potential": {"cubic_cell_side_angstrom": 10.947, "positions_angstrom": {"O": [[4.683, 10.048, 8.249], [9.948, 2.951, 4.996], [8.711, 7.165, 3.578], [6.555, 3.186, 1.092], [8.013, 0.994, 1.226], [8.442, 5.53, 5.635], [0.532, 7.558, 3.898], [4.32, 5.015, 9.879], [2.6, 0.852, 9.612], [3.62, 5.912, 4.407], [5.31, 0.655, 1.173], [0.77, 0.209, 4.849], [5.976, 10.298, 4.881], [1.228, 3.867, 3.292], [5.327, 1.768, 8.814], [5.279, 7.274, 7.769], [10.584, 1.347, 10.006], [9.048, 9.324, 0.216], [10.2, 9.516, 8.75], [7.992, 5.546, 10.91], [10.736, 5.393, 4.67], [8.227, 4.178, 3.194], [0.332, 8.983, 5.967], [10.429, 4.774, 9.805], [5.908, 4.54, 4.515], [4.355, 4.262, 2.39], [2.818, 3.27, 8.692], [10.031, 9.866, 3.102], [5.868, 2.13, 3.271], [3.648, 1.66, 6.746], [3.79, 3.265, 4.859], [4.212, 9.451, 0.008], [7.354, 8.441, 8.792], [1.849, 9.58, 2.543], [7.249, 2.182, 6.411], [2.228, 6.706, 1.873], [2.811, 7.358, 7.064], [8.315, 0.653, 9.082], [0.805, 0.282, 7.473], [9.819, 2.387, 2.307], [4.099, 5.126, 6.946], [1.945, 9.239, 9.206], [7.29, 9.262, 2.27], [4.021, 2.824, 0.109], [1.484, 3.521, 6.252], [2.838, 1.765, 2.406], [8.641, 8.262, 5.852], [1.882, 4.479, 10.883], [8.507, 3.065, 9.874], [10.383, 6.606, 6.948], [6.534, 10.201, 10.323], [6.158, 6.976, 5.295], [8.374, 5.167, 8.282], [3.828, 7.476, 9.772], [1.702, 5.777, 8.689], [6.157, 7.838, 0.266], [9.4, 10.917, 6.088], [0.77, 10.279, 0.282], [10.562, 5.461, 2.092], [6.631, 6.3, 2.373], [0.622, 7.072, 10.529], [3.694, 0.357, 4.459], [3.871, 8.674, 5.075], [4.618, 9.418, 2.723], [9.732, 2.412, 7.585], [8.079, 1.164, 4.066]], "Si": [[0.88, 5.543, 10.131], [8.784, 4.723, 9.759], [9.385, 1.891, 9.064], [3.196, 3.847, 10.143], [4.387, 4.52, 3.999], [4.498, 9.94, 4.255], [0.05, 10.578, 6.22]], "Ta": [[5.745, 9.639, 1.209], [4.286, 7.03, 5.864], [7.773, 2.343, 2.527], [5.361, 8.701, 9.392], [7.36, 5.749, 4.079], [1.007, 10.833, 9.424], [4.473, 2.241, 1.865]], "Ti": [[3.564, 6.242, 8.503], [10.348, 3.948, 3.277], [10.027, 7.128, 5.178], [0.734, 9.432, 3.804], [3.096, 3.5, 6.888], [3.962, 0.827, 8.386], [8.821, 1.751, 5.819], [8.543, 9.706, 9.498], [1.146, 5.948, 2.984]], "Y": [[7.545, 6.911, 7.185], [6.674, 1.528, 10.428], [10.079, 0.237, 1.327], [10.323, 4.438, 6.676], [2.2, 8.516, 0.527], [8.074, 9.71, 4.323], [8.361, 7.467, 1.371], [5.491, 1.551, 5.332], [0.774, 7.892, 8.016], [5.818, 5.296, 0.699], [1.977, 1.976, 4.396]]}}, "structure_relaxed_by_dft": {"cubic_cell_side_angstrom": 10.927, "positions_angstrom": {"O": [[4.593, 10.046, 8.232], [10.003, 2.91, 4.948], [8.704, 7.163, 3.602], [6.538, 3.198, 1.109], [7.979, 1.021, 1.189], [8.4, 5.484, 5.655], [0.591, 7.537, 3.917], [4.303, 4.996, 9.858], [2.583, 0.841, 9.647], [3.575, 5.925, 4.39], [5.29, 0.633, 1.205], [0.793, 0.189, 4.852], [5.971, 10.304, 4.894], [1.251, 3.909, 3.299], [5.328, 1.731, 8.686], [5.237, 7.291, 7.73], [10.534, 1.331, 9.985], [8.985, 9.302, 0.212], [10.176, 9.502, 8.761], [7.998, 5.533, 0.001], [10.679, 5.388, 4.65], [8.226, 4.176, 3.213], [0.345, 8.949, 5.991], [10.418, 4.728, 9.803], [5.878, 4.551, 4.499], [4.33, 4.262, 2.371], [2.891, 3.179, 8.659], [10.035, 9.817, 3.101], [5.867, 2.145, 3.278], [3.567, 1.657, 6.667], [3.762, 3.284, 4.838], [4.19, 9.428, 0.019], [7.296, 8.443, 8.764], [1.887, 9.572, 2.553], [7.276, 2.273, 6.31], [2.272, 6.664, 1.859], [2.771, 7.324, 7.053], [8.253, 0.654, 9.048], [0.823, 0.278, 7.482], [9.806, 2.407, 2.273], [4.111, 5.124, 6.918], [1.937, 9.209, 9.213], [7.295, 9.258, 2.29], [4.1, 2.78, 0.083], [1.467, 3.561, 6.248], [2.769, 1.807, 2.368], [8.646, 8.234, 5.874], [1.893, 4.384, 10.856], [8.462, 3.057, 9.85], [10.378, 6.573, 6.939], [6.493, 10.198, 10.299], [6.138, 6.985, 5.273], [8.364, 5.187, 8.297], [3.836, 7.446, 9.763], [1.726, 5.701, 8.672], [6.15, 7.822, 0.28], [9.4, 10.892, 6.075], [0.732, 10.233, 0.312], [10.577, 5.48, 2.074], [6.631, 6.289, 2.377], [0.658, 7.018, 10.505], [3.717, 0.406, 4.375], [3.833, 8.715, 5.099], [4.634, 9.352, 2.737], [9.716, 2.395, 7.561], [8.105, 1.129, 4.018]], "Si": [[0.903, 5.476, 10.118], [8.771, 4.709, 9.765], [9.336, 1.88, 9.036], [3.224, 3.785, 10.113], [4.358, 4.539, 3.977], [4.499, 9.943, 4.243], [0.069, 10.547, 6.228]], "Ta": [[5.752, 9.598, 1.213], [4.255, 7.047, 5.844], [7.749, 2.364, 2.51], [5.313, 8.729, 9.362], [7.345, 5.753, 4.096], [0.985, 10.803, 9.439], [4.447, 2.223, 1.885]], "Ti": [[3.574, 6.231, 8.478], [10.339, 3.959, 3.227], [10.047, 7.121, 5.184], [0.766, 9.407, 3.806], [3.087, 3.517, 6.85], [3.878, 0.876, 8.338], [8.833, 1.745, 5.743], [8.496, 9.696, 9.472], [1.192, 5.929, 2.991]], "Y": [[7.522, 6.892, 7.182], [6.598, 1.552, 10.397], [10.02, 0.229, 1.343], [10.277, 4.415, 6.66], [2.202, 8.494, 0.535], [8.067, 9.678, 4.337], [8.359, 7.452, 1.388], [5.481, 1.584, 5.355], [0.765, 7.842, 8.049], [5.794, 5.318, 0.702], [1.964, 1.981, 4.396]]}}, "run_times": ["melt and quench on the learned potential PET-MAD-S 1.6 (with VASP's single points, to correct its pressure), 6 runs (100 to 103 atoms): 3,450 to 9,964 s each on 4 vCPUs (AMD EPYC, Intel Xeon).", "r²SCAN+rVV10 relaxation in VASP, 6 runs (100 to 103 atoms): 294 to 2,612 s each on 16 vCPUs (AMD EPYC, Intel Xeon).", "r²SCAN response to a field in VASP, 4 runs (100 to 103 atoms): 850 to 1,352 s each on 16 vCPUs (AMD EPYC, Intel Xeon).", "r²SCAN+rVV10 force constants in VASP, 4 runs (100 to 103 atoms): 490 to 930 s each on 16 vCPUs (AMD EPYC, Intel Xeon).", "r²SCAN+rVV10 elastic constants in VASP, 6 runs (100 to 103 atoms): 625 to 939 s each on 16 vCPUs (AMD EPYC, Intel Xeon).", "HSE06 levels in VASP, 4 runs (100 to 103 atoms): 167 to 465 s each on 16 vCPUs (AMD EPYC).", "r²SCAN optical spectrum in VASP, 4 runs (100 to 103 atoms): 505 to 1,549 s each on 16 vCPUs (AMD EPYC, Intel Xeon)."]}